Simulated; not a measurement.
{"formula": "NaHgCl3", "space_group": "Pnma", "property": "relaxed structure and formation energy", "method": {"name": "r²SCAN+rVV10", "program": "dft", "known_error": "On compounds with a large volume per atom in our tests, it missed measured formation enthalpies by 0.06 eV per atom and volumes by 1.7% on average. Its competing phases and elements may have used any of our builds. Put on one zero, their energies agreed within 0.13 meV per atom in nine of ten, but about one magnetic run in fifty ended in another state."}, "notes": ["The values with spin–orbit coupling rest on a further run, with no atom moved. All the others leave it out.", "The hull is built from a list of measured and predicted phases of these elements, in the same method. Most of those were relaxed by a learned potential and then loosely by DFT, which in a few left the potential's cell as it was.", "A label such as Cl1 counts that element's sites, in the structure's order.", "The formation energy is relative to bcc Na, solid Hg and Cl₂ molecules.", "The gap of a halide in r²SCAN+rVV10 is typically 25 to 35% too narrow, by our tests."], "caution": "Some of these results are doubtful; see the notes after them.", "values": {"formation_energy_eV_per_atom": -1.32, "energy_above_hull_meV_per_atom": 46, "cohesive_energy_eV_per_atom": 2.48, "band_gap_eV": 3.05, "gap_is_direct": false, "least_direct_gap_eV": 3.18, "density_g_per_cm3": 4.24, "volume_Å3_per_atom": 25.87, "magnetic_order": "none", "formation_energy_with_spin_orbit_eV_per_atom": -1.316, "band_gap_with_spin_orbit_eV": 3.02, "least_direct_gap_with_spin_orbit_eV": 3.17, "dimensions_of_bonding": 3, "is_polar": false, "nearest_neighbours_Å": {"Hg–Cl": 2.34, "Na–Cl": 2.71}, "neighbours": {"Na": "6 Cl (1 at 2.71, 2 at 2.79 and 3 at 2.84 Å) [NaCl₆ octahedron, angles 81 to 111°]", "Hg": "4 Cl (1 at 2.34, 1 at 2.43 and 2 at 2.81 Å, the nearest two 155° apart) [HgCl₄, with angles of 88, 93, 109 and 155°; 2 more Cl at 3.24 Å]", "Cl1": "2 Hg at 2.81 Å and 3 Na at 2.84 Å", "Cl2": "1 Hg at 2.43 Å and 2 Na at 2.79 Å", "Cl3": "1 Hg at 2.34 Å and 1 Na at 2.71 Å"}, "shortest_distances_of_other_pairs_Å": {"Na–Hg": 3.9}, "lowest_mixture_of_other_formulas": [{"formula": "HgCl2", "space_group": "Pnma", "share_of_atoms": 0.6, "formation_energy_eV_per_atom": -0.845, "structure_is_from": "the Materials Project"}, {"formula": "NaCl", "space_group": "Fm-3m", "share_of_atoms": 0.4, "formation_energy_eV_per_atom": -2.147, "structure_is_from": "the Materials Project"}], "energy_above_that_mixture_meV_per_atom": 46}, "structure": {"cell": {"a": 8.219, "b": 4.063, "c": 15.493}, "sites": [["Na", "4c", 0.1287, 0.25, 0.0985], ["Hg", "4c", 0.1542, 0.25, 0.406], ["Cl", "4c", 0.1111, 0.25, 0.9151], ["Cl", "4c", 0.1478, 0.25, 0.5628], ["Cl", "4c", 0.5418, 0.25, 0.2327]], "relaxed_in": "r²SCAN+rVV10", "before_relaxation": {"source": "a calculated one from the Materials Project", "space_group": "Pnma", "cell": {"a": 7.491, "b": 4.198, "c": 18.241}, "sites": [["Na", "4c", 0.0958, 0.25, 0.1253], ["Hg", "4c", 0.1122, 0.25, 0.4048], ["Cl", "4c", 0.1486, 0.25, 0.8677], ["Cl", "4c", 0.2115, 0.25, 0.5315], ["Cl", "4c", 0.4185, 0.25, 0.1993]]}}, "notes_on_the_results": {"notes": ["DFT reaches this structure both by itself and after a learned potential has taken the relaxation's first steps. Its relaxation looked for no distortion of lower symmetry, except any that an order of spins or orbitals brings. A separate calculation of its harmonic phonons, in the same method, gave an imaginary mode. That may mean that the crystal would distort at 0 K. These values are for the structure as given.", "The crystal's relaxation moved far from the starting structure.", "Through its 6 Cl, Na shares edges with 4 Na and 3 Hg, and corners with 3 Hg. Through its 4 Cl, Hg shares edges with 3 Na, and corners with 3 Na and 2 Hg (Hg–Cl–Hg 93°).", "Another structure of this formula, one from Alexandria in space group P2_1/m, lies 1 meV per atom below the crystal, which counts as a tie, and its volume is about 3% smaller.", "No moments survive from a start with parallel spins.", "The band gap is indirect, from a point near k = (0.42, 0, 0) to Γ. The least direct gap lies at Γ. Here k is in the reciprocal axes of the conventional cell."]}, "run_times": {"relaxation_and_ground_state": ["r²SCAN+rVV10 single point, 3 runs (20 atoms): from 11 s (12 k-points) to 18 s (18 k-points, spin-polarised) on 4 vCPUs (AMD EPYC), summing to 45 s.", "r²SCAN+rVV10 single point (20 atoms, 80 k-points): 9 s on 16 vCPUs (AMD EPYC).", "r²SCAN+rVV10 relaxation, 3 runs (20 atoms): from 10 s (12 k-points, 2 steps) to 20 s (16 k-points, 10 steps) on 16 vCPUs (AMD EPYC), summing to 49 s.", "r²SCAN+rVV10 single point with band energies (20 atoms, 16 k-points, bands at 44 k-points): 14 s on 16 vCPUs (AMD EPYC).", "r²SCAN+rVV10 single point with band energies, 2 runs (20 atoms, 16 k-points): 15 s (bands at 8 k-points) and 15 s (bands at 7 k-points) on 4 vCPUs (AMD EPYC).", "r²SCAN+rVV10+SOC single point with band energies, 2 runs (20 atoms, 12 k-points, bands at 13 k-points): 19 to 22 s each on 16 vCPUs (AMD EPYC).", "Together these used 35 vCPU-minutes."]}}